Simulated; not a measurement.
{"formula": "Li3HTe", "space_group": "Pm-3m", "property": "electric field gradients and quadrupole couplings", "method": {"name": "r²SCAN", "program": "dft", "known_error": "In our tests on 74 crystals, 83 quadrupole couplings of various elements lay typically 10% from the measured ones, and within 25% four times in five, though small ones can be far off."}, "notes": ["The gradients are for atoms at rest. Vzz is the tensor's principal value of largest size. A coupling is the size of eQVzz/h, for the isotope's tabulated quadrupole moment Q (Stone, IAEA, INDC(NDS)-0833, 2021).", "Spin–orbit coupling is left out, which can move the gradients at and beside Te. In our tests it moved some heavy elements' by next to nothing, and Bi's in Bi₂Se₃ by over half.", "Our tests had no ²H.", "The remaining notes are on the crystal's structure and ground state.", "The gap in r²SCAN is typically 20 to 30% too narrow, by our tests."], "structure": {"cell": {"a": 4.196}, "sites": [["Li", "3c", 0, 0.5, 0.5], ["H", "1b", 0.5, 0.5, 0.5], ["Te", "1a", 0, 0, 0]], "relaxed_in": "r²SCAN", "starting_structure": "a calculated one from the Alexandria database"}, "values": {"sites": {"Li": {"Vzz_1e21_V_per_m2": -0.06, "asymmetry": 0.0, "Vzz_axis": "along ⟨100⟩ (towards a neighbouring H)", "isotope": "7Li", "quadrupole_coupling_size_MHz": 0.058, "highest_NQR_line_MHz": 0.029}, "H": {"Vzz_1e21_V_per_m2": 0.0}, "Te": {"Vzz_1e21_V_per_m2": 0.0}}}, "ground_state": {"method": "r²SCAN", "program": "dft", "energy_above_hull_meV_per_atom": 29, "magnetic_order": "none"}, "notes_on_the_results": {"notes": ["Among the atoms of Li, Vzz lies along 3 different directions."]}, "run_times": {"this_property": ["r²SCAN single point with electric field gradients (5 atoms, 500 k-points): 3 s on 4 vCPUs (Intel Xeon)."]}}